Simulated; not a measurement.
{"material": "amorphous Sb₃₉Ge₁₇Te₄₄", "family": "selector and phase-change alloys", "design": {"base": "Te", "second": "Sb", "second_percent": 39, "third": "Ge", "third_percent": 17, "fourth": null, "fourth_percent": 0}, "nominal_atomic_percent": {"Ge": 17.0, "Sb": 39.0, "Te": 44.0}, "method": "One cell of this glass, which learned potentials quenched from the melt and DFT then relaxed. One cell's values scatter about the glass's. The melts were cooled under a load, which was chosen to bring six trial glasses near their measured densities. So fast a quench leaves more disorder than a real glass has, and the composition may really crystallise or unmix. VASP then calculated the cells in r²SCAN+rVV10 at one k-point, without spin. A cell counts as relaxed if no force is over 0.15 eV/Å. A learned potential proposes how the ions follow a strain or a field, and directions in which it slides are pinned. That can leave one cell's modulus a fifth too high. The moduli are Voigt's averages, an upper bound. Neighbours are counted within 0.4 Å of the sum of their covalent radii but not across four-membered rings, and their means are over the atoms. The mean bond length averages each kind of bond's median. The formation energy is from the elements' crystals and molecules, whose runs had their own cutoff and k-meshes, with no correction. The electrons' responses are plain r²SCAN's. The spectrum is of independent electrons on a finer mesh, with the empty bands raised by HSE06's shift. Tauc's line is fitted where α is 100,000 to 400,000 per cm. The index is at 1550 nm, from that spectrum alone. The index leaves out the defects' absorption, below the Tauc gap or under 0.25 eV in r²SCAN. A nearly gapless cell's index can be a fifth from the others'.", "check_against_measurements": {"summary": "Against measurements on chalcogenide films and glasses, this method's mean error, and its root-mean-square error in a change, were: density 3% low and 4% (32 cases, and 1 with no value); Young's modulus 14% low and 20% (32 cases); index 7% high and 11% (18 cases); dielectric constant κ 4% high and 24% (8 cases, and 2 with no value); Tauc gap 22% low and 29% (27 cases). Over amorphous materials of all sorts, they were 1% high and 2% for 50 bond lengths, and 1% high and 13% for 53 coordination numbers. Between like materials the Tauc gap did no better than predicting no change. There were too few cases to judge dielectric constant κ. No formation energy or thermal conductivity was compared.", "properties": {"density": {"bar": "met", "least_change_taken_as_resolved": "10%"}, "Young's modulus": {"bar": "missed, with an error in a change of 20%, against a bar of 13% and 44% for predicting no change", "least_change_taken_as_resolved": "22%"}, "refractive index": {"bar": "missed, with an error in a change of 11%, against a bar of 3.5% and 22% for predicting no change", "least_change_taken_as_resolved": "13%"}, "mean bond length": {"bar": "missed, with an error in a change of 2.7% among films, against a bar of 2% and 22% for predicting no change", "least_change_taken_as_resolved": "4%"}, "mean coordination number": {"bar": "missed, with an error in a change of 13% (15% among films), against a bar of 10% and 69% for predicting no change", "least_change_taken_as_resolved": "17%"}}, "failed": {"Tauc gap, between like materials": "an error in a change of 29%, against a bar of 9% and 24% for predicting no change"}}, "atoms_in_the_cell": {"Ge": 17, "Sb": 38, "Te": 43}, "density_g_per_cm3": 5.78, "youngs_modulus_gpa": 23.003, "mean_coordination": 2.837, "mean_bond_length_angstrom": 2.809, "formation_energy_ev_per_atom": 0.054, "refractive_index": 5.441, "tauc_gap_ev": 0.382, "bulk_modulus_gpa": 19.001, "shear_modulus_gpa": 8.859, "electronic_dielectric_constant": 20.515, "hse06_gap_between_levels_at_gamma_ev": 0.714, "failures": [], "structure_from_the_learned_potential": {"cubic_cell_side_angstrom": 14.642, "positions_angstrom": {"Ge": [[3.631, 8.258, 3.446], [12.134, 3.189, 10.621], [3.586, 3.332, 7.013], [14.335, 7.166, 9.935], [0.15, 1.423, 13.898], [9.869, 11.729, 13.177], [9.973, 13.016, 8.853], [7.079, 1.96, 1.877], [0.585, 5.097, 8.78], [14.579, 13.97, 9.692], [10.2, 0.209, 1.324], [1.365, 3.029, 12.332], [4.357, 14.086, 6.378], [2.015, 9.463, 0.247], [11.286, 11.919, 6.979], [0.001, 8.885, 3.498], [3.97, 11.097, 11.817]], "Sb": [[7.577, 10.416, 13.601], [2.284, 8.517, 8.825], [6.967, 0.487, 12.76], [5.185, 1.378, 4.576], [6.093, 1.869, 9.183], [9.628, 3.431, 3.741], [12.881, 5.141, 14.118], [4.785, 7.528, 7.796], [8.956, 7.989, 12.714], [11.541, 4.71, 7.839], [6.021, 4.872, 10.667], [10.953, 7.35, 2.1], [8.277, 10.476, 8.752], [3.231, 3.592, 4.353], [12.627, 5.597, 5.239], [13.834, 12.257, 14.08], [11.446, 10.992, 0.541], [8.857, 4.502, 11.098], [2.018, 13.545, 14.152], [3.199, 8.493, 11.574], [4.74, 4.686, 13.268], [11.427, 13.525, 4.788], [9.53, 2.529, 6.509], [2.61, 11.354, 8.597], [1.827, 8.547, 5.436], [7.061, 6.451, 1.889], [1.095, 1.645, 3.921], [12.238, 1.296, 6.191], [2.729, 7.032, 1.185], [7.083, 10.18, 4.675], [10.034, 8.548, 10.07], [13.589, 10.571, 6.783], [8.958, 14.25, 6.211], [0.534, 0.464, 6.572], [7.164, 13.114, 4.234], [2.75, 11.32, 5.717], [0.211, 12.624, 5.139], [3.453, 1.358, 0.552]], "Te": [[1.091, 3.21, 1.021], [5.62, 6.812, 4.33], [12.276, 9.629, 4.119], [12.731, 7.553, 7.802], [10.228, 5.084, 0.483], [7.627, 3.002, 13.872], [0.109, 2.743, 9.926], [0.81, 10.922, 2.035], [1.954, 5.629, 12.554], [12.442, 3.161, 3.534], [14.537, 11.257, 9.47], [6.124, 7.674, 10.353], [3.02, 0.98, 8.161], [12.355, 2.453, 13.42], [9.174, 12.506, 2.306], [6.502, 11.698, 11.279], [9.029, 5.864, 8.526], [5.98, 14.304, 0.673], [0.421, 4.41, 6.262], [0.65, 9.417, 12.691], [12.912, 14.156, 1.395], [4.747, 10.608, 3.051], [12.037, 0.228, 8.915], [3.22, 4.97, 9.063], [5.712, 10.29, 7.303], [13.078, 13.996, 11.965], [3.86, 2.104, 12.131], [9.737, 9.851, 6.38], [9.565, 6.165, 4.507], [12.287, 5.866, 11.375], [3.995, 11.226, 14.467], [6.282, 3.355, 6.751], [14.574, 6.642, 2.249], [6.411, 13.908, 8.101], [11.133, 11.208, 10.874], [4.955, 3.702, 1.77], [2.671, 13.395, 11.433], [3.056, 14.421, 3.045], [9.718, 14.361, 13.247], [11.61, 8.538, 13.794], [8.563, 8.926, 1.903], [5.45, 7.549, 14.455], [8.807, 1.86, 10.029]]}}, "structure_relaxed_by_dft": {"cubic_cell_side_angstrom": 14.828, "positions_angstrom": {"Ge": [[3.756, 8.38, 3.531], [12.444, 3.222, 10.556], [3.445, 3.23, 7.135], [14.514, 7.39, 10.292], [0.473, 1.612, 13.704], [9.928, 11.726, 13.381], [10.116, 13.433, 8.829], [7.187, 2.381, 1.702], [0.596, 5.443, 8.852], [14.709, 14.264, 10.178], [10.28, 0.057, 1.432], [1.696, 3.14, 12.134], [4.559, 14.156, 6.385], [2.054, 9.635, 0.31], [11.593, 12.275, 7.061], [0.036, 8.929, 3.64], [3.951, 11.391, 12.191]], "Sb": [[7.607, 10.535, 13.97], [2.328, 8.76, 9.0], [7.006, 0.326, 13.122], [5.088, 1.358, 4.565], [6.081, 1.969, 9.288], [9.934, 2.984, 3.366], [13.245, 4.884, 14.194], [4.797, 7.715, 7.862], [8.9, 8.062, 13.148], [11.884, 5.134, 7.951], [6.206, 5.0, 10.749], [11.134, 7.111, 1.957], [8.474, 10.796, 9.031], [2.962, 3.404, 4.535], [12.614, 5.783, 5.201], [13.875, 12.286, 14.474], [11.435, 10.896, 0.625], [9.059, 4.635, 10.82], [1.732, 14.062, 14.321], [3.2, 8.794, 11.787], [5.06, 4.789, 13.472], [11.583, 14.027, 4.909], [9.352, 2.402, 6.204], [2.726, 11.578, 8.656], [1.95, 8.775, 5.533], [7.076, 6.406, 1.913], [0.914, 1.434, 3.964], [12.2, 1.706, 6.508], [2.811, 7.192, 1.23], [7.239, 10.263, 4.866], [9.772, 8.539, 10.355], [13.815, 10.78, 6.762], [9.096, 14.363, 6.31], [0.403, 0.362, 6.624], [7.282, 13.175, 4.326], [2.805, 11.589, 5.717], [0.242, 12.748, 5.088], [3.496, 1.401, 0.652]], "Te": [[1.066, 3.058, 0.952], [5.697, 6.858, 4.403], [12.48, 9.634, 4.265], [12.779, 7.84, 8.29], [10.57, 4.852, 0.335], [7.758, 2.996, 13.835], [0.244, 2.918, 9.814], [0.745, 10.983, 2.128], [2.176, 5.648, 12.709], [12.822, 3.299, 3.774], [0.0, 11.64, 9.473], [6.188, 7.761, 10.379], [2.862, 0.664, 8.059], [12.762, 2.172, 13.207], [9.435, 12.555, 2.609], [6.515, 11.824, 11.611], [9.136, 5.68, 8.161], [6.239, 14.698, 0.991], [0.488, 5.322, 6.229], [0.657, 9.468, 12.923], [12.931, 14.302, 1.45], [5.009, 10.65, 3.11], [12.125, 0.449, 9.194], [3.227, 5.097, 9.005], [5.912, 10.451, 7.449], [12.969, 13.785, 12.187], [4.184, 2.203, 12.342], [9.989, 10.151, 6.671], [9.503, 5.674, 4.174], [12.56, 5.89, 11.59], [3.916, 11.524, 14.798], [6.066, 3.392, 6.79], [0.138, 6.687, 2.362], [6.402, 14.148, 8.376], [11.143, 10.994, 11.053], [4.99, 3.951, 1.73], [2.606, 13.642, 11.653], [3.032, 14.511, 3.071], [9.779, 14.395, 13.531], [11.68, 8.499, 13.964], [8.856, 8.819, 1.871], [5.546, 7.722, 14.692], [8.766, 1.887, 10.089]]}}, "run_times": ["melt and quench on a learned NEP in LAMMPS, and an anneal on PET-MAD-S 1.6, 6 runs (98 to 102 atoms): 743 to 1,766 s each on 4 vCPUs (AMD EPYC, Intel Xeon).", "r²SCAN+rVV10 relaxation in VASP, 4 runs (98 to 102 atoms): 572 to 915 s each on 16 vCPUs (AMD EPYC, Intel Xeon).", "r²SCAN response to a field in VASP (98 atoms): 4,347 s on 16 vCPUs (AMD EPYC).", "r²SCAN+rVV10 force constants in VASP (98 atoms): 513 s on 16 vCPUs (AMD EPYC).", "r²SCAN+rVV10 elastic constants in VASP, 4 runs (98 to 102 atoms): 1,134 to 1,541 s each on 16 vCPUs (AMD EPYC).", "HSE06 levels in VASP, 3 runs (98 to 102 atoms): 146 to 266 s each on 16 vCPUs (AMD EPYC, Intel Xeon).", "r²SCAN optical spectrum in VASP, 3 runs (98 to 102 atoms): 546 to 795 s each on 16 vCPUs (AMD EPYC, Intel Xeon).", "r²SCAN response to a field in VASP, with no result, 2 runs: 61 to 83 s each on 16 vCPUs (AMD EPYC, Intel Xeon)."]}